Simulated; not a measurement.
{"fragment": "Cl", "formula": "Cl", "face": "Cu(111)", "about": "Part of a network of reactions for the thermal atomic layer deposition of Cu on itself. The slab was cut from the crystal at rev-vdW-DF2's lattice (a = 3.608 Å), and is 6.2 Å thick, with its lowest 50% of atoms held. In rev-vdW-DF2's tests of this slab with Cl, CO and an adatom, a finer k-mesh than the energies' moved an energy of adsorption by up to 0.02 eV (1.4%), a wider cell (where the site was the same) by 0.03 eV (2.2%), and more held layers by 0.04 eV (3.0%), where the percentages are of those energies' mean size.", "method": "Plane-wave PAW DFT. rev-vdW-DF2 made the structures and vibrations, from starts that learned potentials proposed, and r²SCAN+rVV10, optB88-vdW and RPBE are single points on those structures. optB88-vdW is close kin to rev-vdW-DF2, so their agreement shows little, and RPBE has no dispersion, so it binds large fragments too weakly. A star marks what is adsorbed. Each fragment is alone in its cell on a clean face, where a film that grows is crowded and rough. Energies are electronic, with no zero-point energy unless they say so. The slab is Cu64, with its lowest 32 atoms held, in a cell of 0.90 nm² by 20 Å, with a dipole correction. Its k-mesh is 2×2 shifted for structures and 4×4 shifted for energies, which are extrapolated from a Gaussian smearing of 0.2 eV. Each energy had a search for lower electronic states. rev-vdW-DF2's also tested for a magnet, and the other methods have spin only where it found one. Free molecules and solids were relaxed in rev-vdW-DF2 too, in cells and meshes of their own, and each method has one cutoff for them and the slab. Atoms count as bonded within 1.22 times the sum of their covalent radii plus 0.1 Å, and hollows of different stacking aren't told apart. Wavenumbers are with the slab held still, so by the reduced mass the stretch of a bond to one of its atoms is too low, by up to about half where that atom is much the lighter.", "search": "The learned potential PET-MAD relaxed 32 starts, which were made by docking it at random sites. Another learned potential relaxed 48 more starts. DFT relaxed 2 of the proposed structures.", "known_errors": ["Against 9 binding energies of H, O and small molecules on Ru, Rh and Ir, derived from measurements, the mean absolute error was 0.33 eV (29% of the mean size) in rev-vdW-DF2, 0.49 (43%) in r²SCAN+rVV10, 0.33 (29%) in optB88-vdW and 0.29 (25%) in RPBE. In rev-vdW-DF2, all of them were too strong. RPBE's error is mostly that of NH₃ and two alkanes, which it binds too weakly or not at all. In rev-vdW-DF2, 7 differences between them of over 0.2 eV (0.61 on average) were 25% off, and 100% had the right sign. So rev-vdW-DF2 missed our pass mark (0.2 eV and 25%, with differences under 50% off and 85% right in sign). Trends between faces are barely tested. No measured case had a halogen, a precursor or a large ligand, or was on Mo or a compound.", "A random 75 early fragments were searched again, about three times as hard and from another seed. In rev-vdW-DF2 that found a state over 0.1 eV lower (3% of a mean formation energy) in 6 of them, by at most 0.8 eV. The larger ones among them had had about 50 to 65 starts on PET-MAD, where later ones have 112."], "adsorption_energy_eV": {"reaction": "Cl(g) → Cl*", "unpaired_electrons_in_the_gas": 1, "rev-vdW-DF2": -3.38, "r²SCAN+rVV10": -3.66, "optB88-vdW": -3.34, "RPBE": -2.82, "range": "0.84 eV, 25% of their mean size (0.32 eV without RPBE)", "signs": "agree"}, "formation_energy_eV": {"reaction": "HCl(g) → Cl* + 0.5 H2(g)", "rev-vdW-DF2": -1.11, "r²SCAN+rVV10": -1.39, "optB88-vdW": -1.14, "RPBE": -0.62, "range": "0.77 eV, 72% of their mean size (0.28 eV without RPBE)", "signs": "agree"}, "desorption": {"about": "Whole, by detailed balance with an ideal gas, assuming that every collision sticks with no barrier, on 15 sites a nm². It may react sooner. The adsorbate's atoms vibrate harmonically on a rigid slab, with imaginary modes and those under 50 cm⁻¹ raised to that, which understates the entropy of what is loosely bound.", "°C": [200, 300, 400], "rev-vdW-DF2_zero_point_change_on_adsorbing_eV": 0.03, "free_energy_of_adsorption_at_10_Pa_eV": {"rev-vdW-DF2": [-2.4, -2.19, -1.99], "r²SCAN+rVV10": [-2.68, -2.47, -2.27], "optB88-vdW": [-2.35, -2.15, -1.95], "RPBE": [-1.84, -1.63, -1.43]}, "log10_rate_constant_per_s": {"rev-vdW-DF2": [-21.4, -15.2, -10.9], "r²SCAN+rVV10": [-24.4, -17.7, -12.9], "optB88-vdW": [-21.0, -14.8, -10.5], "RPBE": [-15.4, -10.3, -6.7], "range": [9.0, 7.4, 6.2], "range_without_RPBE": [3.4, 2.9, 2.4]}}, "in_rev-vdW-DF2": {"bonded": "Cl to 3 Cu", "bonds_to_the_slab_Å": {"Cl1–Cu(s)": [2.38, 2.38, 2.39]}, "bader_charge_e": -0.5, "work_function_eV": {"clean": 5.02, "with_it": 5.11}, "d_band_centre_of_the_bonded_atoms_when_clean_eV": -2.44, "largest_move_of_a_slab_atom_Å": 0.07, "wavenumbers_cm-1": "97 100 214", "structure_Å": "Cl1 0.00 0.00 1.87; Cu(s) -0.01 -1.52 0.04; Cu(s) -1.33 0.77 0.04; Cu(s) 1.31 0.77 0.04"}, "run_times": ["a search for a fragment's poses with the learned potential PET-MAD (65 atoms): 45 s on 16 vCPUs (AMD EPYC).", "relaxations with a learned potential, and not DFT (65 atoms): 2 s on one shared H100.", "rev-vdW-DF2 relaxation of a slab, 3 runs (64 to 65 atoms): 33 to 92 s each on 16 vCPUs (AMD EPYC, Intel Xeon).", "rev-vdW-DF2 single point on a slab, with a search for lower electronic states, 3 runs (64 to 65 atoms): 17 to 555 s each on 16 vCPUs (AMD EPYC, Intel Xeon).", "r²SCAN+rVV10 single point on a slab, with a search for lower electronic states, 2 runs (64 to 65 atoms): 203 to 232 s each on 16 vCPUs (AMD EPYC, Intel Xeon).", "optB88-vdW single point on a slab, with a search for lower electronic states, 2 runs (64 to 65 atoms): 35 to 49 s each on 16 vCPUs (AMD EPYC).", "RPBE single point on a slab, with a search for lower electronic states, 2 runs (64 to 65 atoms): 31 to 102 s each on 16 vCPUs (AMD EPYC, Intel Xeon).", "rev-vdW-DF2 force constants of an adsorbate by finite differences in the DFT code (65 atoms): 65 s on 16 vCPUs (AMD EPYC)."]}